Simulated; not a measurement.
{"material": "amorphous SiO₂/largely crystalline HfO₂ with an oxide layer of 75% Gd and 25% Mg", "family": "dipole layers between amorphous silica and largely crystalline hafnia", "design": {"dopant": "Gd", "codopant": "Mg", "share": 25}, "added_cations_1e14_per_cm2": {"Gd": 5.44, "Mg": 1.81}, "method": "Learned potentials made this structure. NEP89 quenched the two films, and PET-MAD relaxed them, and then, with every mass set to 25 u, melted the middle of the stack at 5000 K, held it at 3200 K for 4.5 ps, cooled it to 1400 K in 9 ps and then to 100 K, and relaxed it. r²SCAN in VASP at 420 eV (PAW, Γ point, dipole correction) then relaxed it for up to 12 steps, towards 0.12 eV/Å. Atoms tagged 0 stayed where the potentials put them, and those tagged 2 moved as one body. A threshold shift is the vacuum step of a blank, which is the same stack with a layer of HfO₂, less this stack's. The learned potential is poor for open 4f shells, so it melted Y in place of Gd, and only the DFT relaxation tells the two apart. There Gd is trivalent, with its 4f electrons held in the core, so their levels are left out of the gap. Our DFT code has no PAW file of Eu, Gd or Yb with 4f in the core, so VASP calculated these cells. The undoped ones are our DFT code's.", "check_against_measurements": "This method missed its check: for six elements, differences between mean shifts were 0.32 V off, where 0.25 was allowed and predicting no change gives 0.44. That supports a large change's direction, and not its size. The other quantities are unchecked. Measured with Gd alone, in other stacks: about −0.35 V from a cap of unknown dose, though +0.11 V without the gate's silicon overlayer (Caraveo-Frescas et al., Applied Physics Letters, 2012).", "limits": "There is no silicon channel, gate metal or fixed charge, and the layer was put at the interface by hand. The potentials have no explicit long-range electrostatics. PET-MAD's energies favour large dipoles more than r²SCAN's do, so it probably exaggerates differences between layers. The slab's free faces can set its gap. The melt's height is fixed by an assumed volume for each oxide, which the added thickness mostly repeats.", "note": "This is one small glass. Its step scatters from glass to glass by 0.6 to 1.2 V, depending on the layer, so only the mean of many is a prediction. A state's shares are of its weight inside VASP's PAW spheres, and another division would give other shares.", "zero_of_the_shifts": "The blank only adds HfO₂ to HfO₂, which should shift nothing, yet its vacuum step lies 0.26 ± 0.05 V from that of the stack with no layer, for an unknown cause. So the zero of these shifts is unsure by about that much, and those from the blank were mostly more negative than the measured ones.", "threshold_shift_of_all_cells_V": {"mean": -0.456, "standard_error": 0.075, "cells": 126, "mean_from_the_stack_with_no_layer": -0.186}, "r2SCAN": {"vacuum_step_hafnia_less_silica_eV": -1.216, "slab_gap_eV": 3.962, "highest_filled_state_shares": {"O": 0.88, "Si": 0.0, "Hf": 0.02, "Gd": 0.1, "Mg": 0.0}, "lowest_empty_state_shares": {"O": 0.14, "Si": 0.0, "Hf": 0.85, "Gd": 0.0, "Mg": 0.0}, "threshold_shift_V": -0.712, "largest_force_left_eV_per_angstrom": 0.382, "dopants": {"Gd": {"effective_coordination_number": 5.09, "oxygen_bond_angstrom": 2.268, "share_of_its_oxygens_on_Si": 0.32, "share_of_its_oxygens_on_Hf": 0.59}, "Mg": {"effective_coordination_number": 4.41, "oxygen_bond_angstrom": 2.01, "share_of_its_oxygens_on_Si": 0.11, "share_of_its_oxygens_on_Hf": 0.67}}, "Si_O_Si_bridges": 44, "oxygens_on_one_Si": 8, "O_O_bonds": 0}, "structure_from_the_learned_potentials": {"cell_angstrom": [10.5, 10.5, 29.0], "elements": "O O O O Si O O Si Si Si O O Si O O O O Si Si O O O O O Si Si O Si O O O O O Si Si Si O Si Si Si Si O O O O O O Si O O O O O O O O O O Si Si Si O O Si O O Si O O O Si O O O O O Hf O O Hf O O O O Hf O O O O O O O Hf O Hf O Hf O O Hf O O Hf Hf Hf Hf O Hf Hf O O Hf O O Hf O O O O O O Hf Hf O Hf O O O O O Hf Hf Hf O O Hf O Hf O O Hf O O O Gd Gd Gd O O Mg O O O Gd Gd Gd O O O O Mg O O", "tags": "1011010000011000100100010110010101111111100011011001010111101110100100012111122221221221111122111222111211122112121221212111211212122222122112221111111111111111111", "positions_angstrom": [[2.507, 6.534, 10.517], [8.428, 9.501, 7.407], [1.238, 2.806, 9.565], [9.432, 7.996, 12.968], [6.46, 1.243, 5.93], [4.572, 5.809, 12.343], [7.334, 5.438, 5.647], [0.918, 10.482, 6.444], [5.293, 10.36, 8.175], [8.407, 6.592, 6.106], [3.147, 2.494, 6.013], [7.829, 7.436, 14.975], [5.971, 8.971, 10.546], [2.041, 4.934, 5.984], [6.105, 4.55, 7.897], [6.341, 0.931, 7.523], [5.303, 10.273, 9.778], [0.314, 2.493, 8.257], [7.405, 8.448, 8.102], [2.063, 9.779, 10.057], [0.814, 1.424, 7.167], [8.409, 8.034, 5.275], [5.873, 8.886, 7.714], [4.78, 5.409, 9.865], [0.693, 5.272, 6.851], [5.224, 0.003, 12.793], [5.33, 1.583, 12.229], [3.574, 0.929, 6.058], [9.287, 2.164, 8.65], [5.313, 2.861, 9.874], [3.861, 0.274, 7.534], [3.7, 10.045, 12.405], [2.281, 0.068, 5.546], [0.642, 9.446, 9.32], [0.377, 8.485, 13.595], [8.48, 6.805, 13.541], [6.459, 3.876, 12.049], [1.06, 6.446, 9.69], [9.142, 1.525, 10.152], [6.055, 5.269, 12.871], [2.216, 10.225, 11.636], [7.872, 6.982, 7.598], [10.147, 10.115, 5.496], [5.003, 0.852, 5.26], [6.298, 9.545, 12.022], [0.292, 7.901, 9.775], [0.218, 3.897, 7.516], [6.242, 2.493, 11.179], [1.896, 1.262, 11.719], [9.927, 5.966, 6.08], [1.153, 6.205, 8.079], [4.825, 7.847, 10.659], [7.592, 0.254, 5.27], [1.199, 9.245, 12.425], [3.555, 4.084, 8.024], [7.563, 1.629, 10.683], [1.269, 7.299, 14.223], [7.163, 6.446, 12.599], [0.604, 3.613, 10.869], [6.264, 4.364, 6.265], [4.096, 6.426, 10.88], [9.973, 0.058, 9.915], [0.264, 5.165, 10.343], [4.898, 4.13, 8.938], [9.82, 2.617, 11.187], [6.743, 2.852, 5.816], [3.355, 4.049, 6.398], [1.432, 3.888, 12.232], [0.94, 9.397, 7.648], [4.732, 4.597, 5.71], [8.635, 9.6, 5.798], [7.318, 8.518, 9.739], [4.576, 9.568, 21.924], [0.724, 0.72, 19.675], [0.593, 9.264, 17.913], [0.313, 5.978, 18.404], [9.578, 4.417, 17.709], [7.344, 0.821, 23.684], [2.047, 9.566, 21.718], [0.804, 2.568, 23.306], [7.344, 7.824, 23.696], [2.869, 4.378, 20.116], [7.344, 4.317, 23.69], [4.901, 4.322, 23.733], [4.457, 0.894, 18.161], [4.901, 7.816, 23.735], [4.58, 2.57, 21.919], [8.456, 7.802, 20.102], [5.933, 0.865, 19.832], [8.492, 4.398, 19.84], [3.271, 2.754, 18.221], [5.812, 2.46, 17.799], [6.049, 2.569, 23.313], [9.823, 9.567, 21.927], [6.805, 6.037, 16.109], [8.319, 6.407, 17.838], [7.073, 2.572, 19.568], [4.902, 0.82, 23.735], [7.296, 6.077, 21.735], [6.048, 9.568, 23.316], [0.49, 3.184, 18.586], [3.246, 7.826, 20.061], [9.75, 0.721, 18.311], [0.799, 6.069, 23.309], [1.936, 2.482, 19.679], [1.923, 9.481, 19.572], [3.262, 9.342, 17.953], [3.461, 7.818, 22.204], [6.044, 6.069, 23.316], [0.419, 1.1, 16.755], [7.949, 4.378, 16.379], [8.708, 7.82, 22.217], [0.212, 4.257, 16.101], [7.294, 9.57, 21.731], [7.076, 5.946, 19.567], [4.578, 6.07, 21.916], [10.157, 4.322, 23.737], [2.683, 3.958, 14.734], [2.098, 7.822, 23.682], [5.519, 7.71, 16.281], [9.824, 6.072, 21.923], [1.964, 6.199, 19.613], [7.047, 9.673, 19.548], [3.23, 0.74, 19.938], [3.464, 4.32, 22.201], [5.931, 4.243, 19.906], [3.491, 0.966, 16.416], [2.051, 2.571, 21.718], [8.484, 2.379, 17.946], [2.098, 4.315, 23.675], [4.576, 7.697, 18.061], [3.466, 0.819, 22.201], [8.712, 4.32, 22.216], [10.158, 0.82, 23.735], [9.827, 2.572, 21.923], [0.803, 9.566, 23.308], [3.273, 6.138, 18.096], [8.715, 0.82, 22.213], [2.098, 0.816, 23.672], [8.464, 0.808, 20.057], [9.767, 7.787, 18.579], [2.048, 6.075, 21.722], [10.155, 7.817, 23.74], [7.3, 2.574, 21.729], [2.838, 2.43, 13.19], [1.916, 2.811, 16.355], [7.092, 2.49, 16.067], [9.302, 5.483, 13.822], [6.037, 5.003, 14.494], [10.108, 0.893, 14.913], [1.532, 1.419, 14.563], [8.528, 9.53, 18.068], [5.791, 5.733, 17.88], [1.901, 10.026, 16.074], [0.923, 5.182, 14.144], [6.909, 9.466, 15.722], [5.562, 10.49, 14.354], [5.991, 7.844, 19.486], [8.213, 0.811, 15.451], [0.097, 9.535, 14.799], [4.416, 4.379, 18.606], [5.919, 9.956, 17.715], [0.704, 7.87, 20.015]]}, "structure_after_r2SCAN": {"cell_angstrom": [10.5, 10.5, 29.0], "elements": "O O O O Si O O Si Si Si O O Si O O O O Si Si O O O O O Si Si O Si O O O O O Si Si Si O Si Si Si Si O O O O O O Si O O O O O O O O O O Si Si Si O O Si O O Si O O O Si O O O O O Hf O O Hf O O O O Hf O O O O O O O Hf O Hf O Hf O O Hf O O Hf Hf Hf Hf O Hf Hf O O Hf O O Hf O O O O O O Hf Hf O Hf O O O O O Hf Hf Hf O O Hf O Hf O O Hf O O O Gd Gd Gd O O Mg O O O Gd Gd Gd O O O O Mg O O", "tags": "1011010000011000100100010110010101111111100011011001010111101110100100012111122221221221111122111222111211122112121221212111211212122222122112221111111111111111111", "positions_angstrom": [[2.457, 6.516, 10.53], [8.428, 9.501, 7.407], [1.231, 2.824, 9.551], [9.445, 7.822, 12.655], [6.46, 1.243, 5.93], [4.53, 5.777, 12.316], [7.334, 5.438, 5.647], [0.918, 10.482, 6.444], [5.293, 10.36, 8.175], [8.407, 6.592, 6.106], [3.147, 2.494, 6.013], [7.895, 7.295, 14.736], [5.949, 8.938, 10.539], [2.041, 4.934, 5.984], [6.105, 4.55, 7.897], [6.341, 0.931, 7.523], [5.307, 10.262, 9.781], [0.314, 2.493, 8.257], [7.405, 8.448, 8.102], [2.079, 9.691, 10.01], [0.814, 1.424, 7.167], [8.409, 8.034, 5.275], [5.873, 8.886, 7.714], [4.755, 5.387, 9.878], [0.693, 5.272, 6.851], [5.201, -0.008, 12.776], [5.336, 1.543, 12.158], [3.574, 0.929, 6.058], [9.287, 2.164, 8.65], [5.286, 2.804, 9.798], [3.861, 0.274, 7.534], [3.661, 10.079, 12.393], [2.281, 0.068, 5.546], [0.632, 9.415, 9.301], [0.222, 8.481, 13.433], [8.495, 6.654, 13.299], [6.436, 3.815, 11.911], [1.016, 6.433, 9.684], [9.146, 1.492, 10.132], [6.025, 5.183, 12.739], [2.198, 10.202, 11.563], [7.872, 6.982, 7.598], [10.147, 10.115, 5.496], [5.003, 0.852, 5.26], [6.252, 9.486, 12.035], [0.245, 7.883, 9.756], [0.218, 3.897, 7.516], [6.232, 2.424, 11.08], [1.861, 1.234, 11.546], [9.927, 5.966, 6.08], [1.153, 6.205, 8.079], [4.777, 7.836, 10.632], [7.592, 0.254, 5.27], [1.2, 9.218, 12.373], [3.555, 4.084, 8.024], [7.561, 1.563, 10.632], [1.148, 7.457, 14.304], [7.133, 6.336, 12.418], [0.568, 3.614, 10.844], [6.264, 4.364, 6.265], [4.051, 6.416, 10.866], [9.976, 0.031, 9.897], [0.204, 5.16, 10.323], [4.898, 4.13, 8.938], [9.807, 2.589, 11.177], [6.743, 2.852, 5.816], [3.355, 4.049, 6.398], [1.462, 3.884, 12.154], [0.94, 9.397, 7.648], [4.732, 4.597, 5.71], [8.635, 9.6, 5.798], [7.305, 8.494, 9.743], [4.494, 9.458, 21.566], [0.68, 0.622, 19.32], [0.485, 9.152, 17.6], [0.205, 5.865, 18.125], [9.496, 4.263, 17.461], [7.263, 0.712, 23.326], [1.965, 9.456, 21.36], [0.723, 2.458, 22.948], [7.263, 7.714, 23.338], [2.817, 4.284, 19.769], [7.262, 4.207, 23.332], [4.82, 4.212, 23.375], [4.384, 0.751, 17.816], [4.819, 7.706, 23.377], [4.498, 2.46, 21.561], [8.391, 7.729, 19.764], [5.865, 0.75, 19.492], [8.428, 4.321, 19.524], [3.289, 2.633, 17.934], [5.815, 2.202, 17.376], [5.968, 2.459, 22.955], [9.741, 9.458, 21.569], [6.806, 5.977, 15.91], [8.212, 6.336, 17.542], [7.005, 2.426, 19.182], [4.821, 0.711, 23.377], [7.214, 5.967, 21.377], [5.966, 9.458, 22.958], [0.49, 3.091, 18.267], [3.171, 7.719, 19.73], [9.66, 0.613, 18.008], [0.718, 5.959, 22.951], [1.913, 2.356, 19.35], [1.849, 9.367, 19.227], [3.152, 9.201, 17.616], [3.38, 7.708, 21.846], [5.962, 5.959, 22.958], [0.291, 0.975, 16.45], [7.866, 4.262, 16.191], [8.627, 7.71, 21.86], [0.121, 4.174, 15.835], [7.212, 9.46, 21.373], [6.985, 5.83, 19.252], [4.497, 5.96, 21.558], [10.075, 4.212, 23.379], [2.707, 3.895, 14.604], [2.016, 7.712, 23.324], [5.544, 7.618, 15.966], [9.743, 5.962, 21.565], [1.897, 6.102, 19.266], [6.958, 9.541, 19.228], [3.169, 0.608, 19.6], [3.383, 4.21, 21.843], [5.879, 4.089, 19.502], [3.329, 0.826, 16.134], [1.97, 2.461, 21.36], [8.485, 2.285, 17.709], [2.016, 4.206, 23.317], [4.541, 7.628, 17.719], [3.385, 0.709, 21.843], [8.631, 4.211, 21.858], [10.076, 0.71, 23.378], [9.745, 2.462, 21.565], [0.721, 9.456, 22.95], [3.175, 6.088, 17.739], [8.633, 0.71, 21.855], [2.016, 0.706, 23.314], [8.387, 0.645, 19.725], [9.703, 7.667, 18.265], [1.967, 5.965, 21.364], [10.074, 7.707, 23.382], [7.218, 2.464, 21.371], [2.87, 2.369, 13.035], [1.812, 2.675, 16.136], [6.827, 2.538, 15.464], [9.351, 5.344, 13.534], [6.055, 4.812, 14.335], [9.984, 0.97, 14.612], [1.43, 1.353, 14.279], [8.404, 9.43, 17.678], [5.686, 5.667, 17.586], [1.737, 9.842, 15.702], [0.99, 5.227, 14.059], [7.064, 9.414, 15.547], [5.548, 10.555, 14.324], [5.918, 7.71, 19.193], [8.113, 0.9, 15.149], [-0.297, 9.568, 14.504], [4.315, 4.328, 18.285], [5.773, 9.718, 17.472], [0.64, 7.765, 19.676]]}, "run_times": ["melt and quench of 2 cells with the learned potential PET-MAD, 64 runs (163 atoms): 2,871 to 4,697 s each on 4 vCPUs (AMD EPYC).", "r²SCAN relaxation in VASP, 126 runs (163 atoms): 988 to 4,144 s each on 16 vCPUs (AMD EPYC, Intel Xeon).", "HSE06 single point in VASP, 4 runs (163 atoms): 1,244 to 1,640 s each on 16 vCPUs (AMD EPYC, Intel Xeon)."]}